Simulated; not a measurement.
{"formula": "NiCo2S4", "space_group": "Fd-3m", "property": "surface energy and work function", "of": {"face": "(1 1 1)", "terminations": ["Co, with Ni at 0.67 Å beneath it as cut", "Ni, with 3 S at 0.72 Å beneath it as cut"]}, "method": {"name": "r²SCAN on a slab", "program": "dft", "known_error": "In our r²SCAN tests, work functions were 0.2 eV too low on average and up to 0.7 (37 faces of 16 crystals), and five elements' mean surface energies within 21% of measurement; compounds' are untested."}, "notes": ["The slab has no spin, so any moment that Ni or Co would take up at the face is left out.", "The surface stress is rough: in our test on one face of a metal, it went from 0.8 to 1.9 N/m with the mesh and the thickness.", "The cut breaks 8.0 Co–S (2.24 Å) and 5.3 Ni–S (2.16 Å) bonds per nm², for the two new faces together.", "The slab's two sides differ, so its energy and stress are their means, and any pair of numbers is in the order of the terminations.", "The slab is bare and stoichiometric. A learned potential (PET-OMat) chose its cut and starting positions, from which r²SCAN relaxed it, with its middle held. A reconstruction may have been missed, and no other thickness was tried."], "structure": {"origin_choice": 2, "cell": {"a": 9.299}, "sites": [["Ni", "8a", 0.125, 0.125, 0.125], ["Co", "16d", 0.5, 0.5, 0.5], ["S", "32e", 0.259, 0.259, 0.259]], "relaxed_in": "r²SCAN", "starting_structure": "a calculated one from the Materials Project", "slab": {"atoms": 28, "thickness_A": 10.7, "surface_cell": {"a": 6.58, "b": 6.58, "gamma": 120.0}}}, "values": {"mean_surface_energy_J_per_m2": 1.18, "work_function_eV": [4.3, 5.5], "mean_tensile_surface_stress_averaged_over_directions_N_per_m": 0.0, "outer_atoms_move_out_from_slab_middle_A": [{"Co": -0.26}, {"Ni": -0.25}]}, "ground_state": {"method": "r²SCAN", "program": "dft", "energy_above_hull_meV_per_atom": 0, "magnetic_order": "none"}, "notes_on_the_results": {"notes": ["Another cut of this face gives 1.24 J/m²."]}, "run_times": {"this_property": ["The learned potential PET-OMat, first guess at the structure, which DFT may not use (14 atoms): 12 s on 4 vCPUs (Intel Xeon).", "The learned potential PET-OMat, screening and relaxations of candidate slabs, 3 runs (at most 112 atoms): from 1.9 min (1 face) to 7.8 min (8 faces) on 16 vCPUs (Intel Xeon), summing to 12 min.", "r²SCAN relaxation in a fixed cell, 6 runs (cell with vacuum): from 24 s (28 atoms, 36 k-points, 5 steps) to 4.9 min (84 atoms, 18 k-points, 10 steps) on 16 vCPUs (Intel Xeon), summing to 13 min.", "r²SCAN single point, 8 runs: from 28 s (28 atoms, 81 k-points, cell with vacuum) to 4.0 min (84 atoms, 45 k-points, cell with vacuum) on 16 vCPUs (Intel Xeon), summing to 17 min.", "r²SCAN single point, 3 runs (14 atoms): from 97 s (1,053 k-points) to 3.0 min (1,080 k-points) on 4 vCPUs (Intel Xeon), summing to 6.4 min.", "Together these used 12 vCPU-hours.", "These runs were for 6 cuts of its faces together."]}}